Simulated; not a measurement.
{"series": "Grain boundaries in Ti (hcp): symmetric tilt about [0001]", "what_changes": "the tilt angle, which is 0° on (11-20)", "about": "These values are gathered from the members' own records, and the series may have further members that aren't given here. A pair of members is compared in the methods that have both. The methods disagree on it if two put it in opposite orders, each by more than any stated margin, and it's otherwise too close to tell if one is within that margin. Signs are counted likewise. A percentage is null where the mean size is within the margin. Agreement between methods doesn't show that they're right.", "quantities": [{"quantity": "the boundary's energy, in J/m²", "methods_and_checks": ["DFT at 0 K in the DFT code, on the lowest form that a search with potentials found, but for any that was set aside. r²SCAN relaxed it, and PBEsol and RPBE are single points, scaled to their own bulk volumes. The parted faces keep the boundary's repeat, with no larger reconstruction, and may keep part of the boundary. This sort missed its lab check, of clean boundaries in metals. The median of three of our higher-energy boundaries stood for a polycrystal. The energies were measured hot, and ours are at 0 K. Works of separation are unchecked."], "members": [{"member": "21.8°, Σ7 (21-30)[0001] symmetric tilt boundary", "note": "In our r²SCAN single points the ω phase lies about 15 meV an atom below hcp, so an ω-like core would be favoured. Few or none of the search's random starts led straight to this form, so a lower one may well exist. With all its atoms free, the cleaved cell's thin grains or its second boundary changed, and r²SCAN's work of separation was 3.14 J/m². So the half of it around that boundary was held, which can leave the work a few per cent high. The grains are distorted even in their middles (an atom's neighbours lie up to 0.18 Å from their places), so the two boundaries interact. 59% of the cell's atoms fit neither grain, so this is a wide layer, perhaps of another phase, whose energy needn't be a sharp boundary's and may depend on the cell.", "r²SCAN": 0.486, "PBEsol": 0.517, "RPBE": 0.553}, {"member": "32.2°, Σ13 (31-40)[0001] symmetric tilt boundary", "note": "In our r²SCAN single points the ω phase lies about 15 meV an atom below hcp, so an ω-like core would be favoured. Few or none of the search's random starts led straight to this form, so a lower one may well exist. With all its atoms free, the cleaved cell's thin grains or its second boundary changed, and r²SCAN's work of separation was 3.41 J/m². So the half of it around that boundary was held, which can leave the work a few per cent high. 53% of the cell's atoms fit neither grain, so this is a wide layer, perhaps of another phase, whose energy needn't be a sharp boundary's and may depend on the cell.", "r²SCAN": 0.522, "PBEsol": 0.528, "RPBE": 0.562}], "agreement": {"margin": 0.02, "all methods": {"on_each_member's_sign": {"agree": 2, "disagree": 0}, "on_each_pair's_order": {"agree": 0, "disagree": 0, "too_close_to_tell": 1}}, "PBEsol against r²SCAN": {"on_each_member's_sign": {"agree": 2, "disagree": 0}, "on_each_pair's_order": {"agree": 0, "disagree": 0, "too_close_to_tell": 1}, "mean_difference": 0.0185, "mean_absolute_difference_as_percent_of_the_mean_size": 3.7, "mean_absolute_difference_in_changes_between_members_as_percent_of_their_mean_size": 69.4}, "RPBE against r²SCAN": {"on_each_member's_sign": {"agree": 2, "disagree": 0}, "on_each_pair's_order": {"agree": 0, "disagree": 0, "too_close_to_tell": 1}, "mean_difference": 0.0535, "mean_absolute_difference_as_percent_of_the_mean_size": 10.6, "mean_absolute_difference_in_changes_between_members_as_percent_of_their_mean_size": 75.0}}}, {"quantity": "the work of separation, in J/m²", "methods_and_checks": ["DFT at 0 K in the DFT code, on the lowest form that a search with potentials found, but for any that was set aside. r²SCAN relaxed it, and PBEsol and RPBE are single points, scaled to their own bulk volumes. The parted faces keep the boundary's repeat, with no larger reconstruction, and may keep part of the boundary. This sort missed its lab check, of clean boundaries in metals. The median of three of our higher-energy boundaries stood for a polycrystal. The energies were measured hot, and ours are at 0 K. Works of separation are unchecked."], "members": [{"member": "21.8°, Σ7 (21-30)[0001] symmetric tilt boundary", "note": "In our r²SCAN single points the ω phase lies about 15 meV an atom below hcp, so an ω-like core would be favoured. Few or none of the search's random starts led straight to this form, so a lower one may well exist. With all its atoms free, the cleaved cell's thin grains or its second boundary changed, and r²SCAN's work of separation was 3.14 J/m². So the half of it around that boundary was held, which can leave the work a few per cent high. The grains are distorted even in their middles (an atom's neighbours lie up to 0.18 Å from their places), so the two boundaries interact. 59% of the cell's atoms fit neither grain, so this is a wide layer, perhaps of another phase, whose energy needn't be a sharp boundary's and may depend on the cell.", "r²SCAN": 3.62, "PBEsol": 3.96, "RPBE": 3.18}, {"member": "32.2°, Σ13 (31-40)[0001] symmetric tilt boundary", "note": "In our r²SCAN single points the ω phase lies about 15 meV an atom below hcp, so an ω-like core would be favoured. Few or none of the search's random starts led straight to this form, so a lower one may well exist. With all its atoms free, the cleaved cell's thin grains or its second boundary changed, and r²SCAN's work of separation was 3.41 J/m². So the half of it around that boundary was held, which can leave the work a few per cent high. 53% of the cell's atoms fit neither grain, so this is a wide layer, perhaps of another phase, whose energy needn't be a sharp boundary's and may depend on the cell.", "r²SCAN": 3.64, "PBEsol": 4.2, "RPBE": 3.35}], "agreement": {"margin": 0.04, "all methods": {"on_each_member's_sign": {"agree": 2, "disagree": 0}, "on_each_pair's_order": {"agree": 0, "disagree": 0, "too_close_to_tell": 1}}, "PBEsol against r²SCAN": {"on_each_member's_sign": {"agree": 2, "disagree": 0}, "on_each_pair's_order": {"agree": 0, "disagree": 0, "too_close_to_tell": 1}, "mean_difference": 0.45, "mean_absolute_difference_as_percent_of_the_mean_size": 12.4, "mean_absolute_difference_in_changes_between_members_as_percent_of_their_mean_size": null}, "RPBE against r²SCAN": {"on_each_member's_sign": {"agree": 2, "disagree": 0}, "on_each_pair's_order": {"agree": 0, "disagree": 0, "too_close_to_tell": 1}, "mean_difference": -0.365, "mean_absolute_difference_as_percent_of_the_mean_size": 10.1, "mean_absolute_difference_in_changes_between_members_as_percent_of_their_mean_size": null}}}, {"quantity": "the excess volume, in Å³/Å²", "methods_and_checks": ["DFT at 0 K in the DFT code, on the lowest form that a search with potentials found, but for any that was set aside. r²SCAN relaxed it, and PBEsol and RPBE are single points, scaled to their own bulk volumes. The parted faces keep the boundary's repeat, with no larger reconstruction, and may keep part of the boundary. This sort missed its lab check, of clean boundaries in metals. The median of three of our higher-energy boundaries stood for a polycrystal. The energies were measured hot, and ours are at 0 K. Works of separation are unchecked."], "members": [{"member": "21.8°, Σ7 (21-30)[0001] symmetric tilt boundary", "note": "In our r²SCAN single points the ω phase lies about 15 meV an atom below hcp, so an ω-like core would be favoured. Few or none of the search's random starts led straight to this form, so a lower one may well exist. With all its atoms free, the cleaved cell's thin grains or its second boundary changed, and r²SCAN's work of separation was 3.14 J/m². So the half of it around that boundary was held, which can leave the work a few per cent high. The grains are distorted even in their middles (an atom's neighbours lie up to 0.18 Å from their places), so the two boundaries interact. 59% of the cell's atoms fit neither grain, so this is a wide layer, perhaps of another phase, whose energy needn't be a sharp boundary's and may depend on the cell.", "r²SCAN": -0.04}, {"member": "32.2°, Σ13 (31-40)[0001] symmetric tilt boundary", "note": "In our r²SCAN single points the ω phase lies about 15 meV an atom below hcp, so an ω-like core would be favoured. Few or none of the search's random starts led straight to this form, so a lower one may well exist. With all its atoms free, the cleaved cell's thin grains or its second boundary changed, and r²SCAN's work of separation was 3.41 J/m². So the half of it around that boundary was held, which can leave the work a few per cent high. 53% of the cell's atoms fit neither grain, so this is a wide layer, perhaps of another phase, whose energy needn't be a sharp boundary's and may depend on the cell.", "r²SCAN": 0.05}]}]}